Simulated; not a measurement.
{"formula": "Ac3O4I", "space_group": "P4/mmm", "property": "effective masses", "method": {"name": "r²SCAN without spin–orbit coupling or phonons, as the bare bands' conductivity masses, averaged over each edge's carriers at 300 K", "program": "The DFT code and BoltzTraP2 26.3.1", "known_error": "In our tests against HSE06 with spin–orbit coupling, r²SCAN's mean masses were 8% off for the electrons of 12 semiconductors and 13% off for the holes of nine, which were mostly too light."}, "notes": ["A carrier's mass is the harmonic mean over directions.", "The distance to the next band is the least at one k-point, among the states within 0.1 eV of the edge.", "Spin–orbit coupling on its heavy atoms can change the masses markedly.", "Values are capped at 50 mₑ. A heavier mass is only rough, and the interpolation's noise can make it far too light.", "Coordinates of k are in the reciprocal axes of the conventional cell.", "The remaining notes are on the crystal's structure and ground state.", "The gap in r²SCAN is typically 20 to 30% too narrow, by our tests."], "structure": {"cell": {"a": 4.274, "c": 10.173}, "sites": [["Ac", "1a", 0, 0, 0], ["Ac", "2h", 0.5, 0.5, 0.2568], ["O", "4i", 0, 0.5, 0.1515], ["I", "1b", 0, 0, 0.5]], "relaxed_in": "r²SCAN", "starting_structure": "a calculated one from the Alexandria database"}, "values": {"electron_mass_mₑ": 0.39, "electron_masses_by_direction_mₑ": {"in the ab plane": 0.29, "along c": 1.2}, "electron_density_of_states_mass_mₑ": 0.44, "effective_density_of_conduction_states_at_300_K_per_cm3": 7.3e+18, "conduction_bottom_at": "Γ", "distance_to_the_next_conduction_band_eV": 1.27, "hole_mass_mₑ": 2.1, "hole_masses_by_direction_mₑ": {"in the ab plane": 1.4, "along c": "over 50"}, "hole_density_of_states_mass_mₑ": 8.4, "effective_density_of_valence_states_at_300_K_per_cm3": 6.1e+20, "valence_top_at": "near k = (0.3, 0.3, 0)", "distance_to_the_next_valence_band_eV": 0.02}, "ground_state": {"method": "r²SCAN", "program": "dft", "energy_above_hull_meV_per_atom": 0, "magnetic_order": "none"}, "notes_on_the_results": {"notes": ["Holes, whose edge lies at a point near k = (0.3, 0.3, 0): 1.37 mₑ in the ab plane and 300 along c, with a harmonic mean of 2.05. Their density-of-states mass, with all bands and valleys, is 8.35 mₑ. At the edge's own wavevector, the next band lies 0.11 eV lower. Among the states within 0.1 eV of the edge, that vertical distance falls to about 0.02 eV."]}, "run_times": {"this_property": ["r²SCAN single point with band energies, 3 runs (8 atoms, 64 k-points): from 8 s (bands at 1 k-point) to 24 s (bands at 70 k-points) on 4 vCPUs (Intel Xeon), summing to 45 s.", "r²SCAN single point with band energies, 4 runs (8 atoms, 64 k-points): from 10 s (bands at 222 k-points) to 15 s (bands at 320 k-points) on 16 vCPUs (AMD EPYC), summing to 50 s.", "BoltzTraP2, band interpolation and Boltzmann transport (8 atoms, 7 bands, 549 irreducible k-points): 18 s on 4 vCPUs (Intel Xeon).", "Together these used 18 vCPU-minutes."]}}